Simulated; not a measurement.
{"formula": "Si3N4", "space_group": "P6_3/m", "property": "a dopant's or impurity's charge states, levels and formation energy", "of": {"defect": "K on Si's site"}, "series": ["Guests on Si's site in Si3N4 (P6_3/m)", "K on Si's site in different crystals"], "results": {"r²SCAN": {"method": {"name": "r²SCAN supercell at one k-point, searched from several starting structures in PBEsol, corrected for its size, and set against HSE06's band edges, with the energies of the states that are stable or nearly so from a larger supercell of 168 atoms", "program": "VASP 6.6.1 for the supercells and the alignment of the band edges, and our DFT code for the host's permittivities, gap in HSE06 and competing phases, with our own scripts for the search, the relaxations and the size correction", "known_error": "As it's run here, against 16 measured levels of s and p elements on a site (12 in Si or Ge), this method was 0.09 eV off on average, or 7% of the gap (34% at worst), where guessing mid-gap is 31% off. That passed our mark. It gave no value for 2 more. The tests of the method as it's run here weren't blind: the calculation, and our rules for which values count, were refined after results on those cases had been seen, though nothing was fitted to them. Localised holes have come out as much as 0.8 eV too deep, which for Zn in Ga₂O₃ was 108% of the measured depth. Formation energies were checked only for 8 interstitial 3d metals in Si, and were 0.43 eV (16%) from measured ones on average, and mostly too low.", "formation_energies": "They are VASP's, all lowered by 0.02 eV, which is our DFT code's difference from it on single points at a charge of −3, each with its own elements. That is because VASP's PAW files here are lighter."}, "values": {"host_band_gap_in_HSE06_eV": 5.77, "stable_charges": null, "transition_levels": [{"charges": "-1/-2", "above_valence_band_eV": null, "below_conduction_band_eV": null}, {"charges": "-2/-3", "rests_on": "the carrier's orbital in the distorted cell without it, which avoids self-interaction", "above_valence_band_eV": 3.11, "below_conduction_band_eV": 2.66, "kind": "hole localised at the defect"}], "formation_energy_with_fermi_level_at_valence_band_top_eV": {"-1": null, "-2": 11.94, "-3": 15.05}, "formation_energy_with_fermi_level_in_mid_gap_eV": 6.17, "growth_for_these_energies": {"favours_the_defect": "most", "chemical_potentials_from_elements_at_0_K_eV": {"K": -0.47, "Si": -1.6}, "in_equilibrium_with": ["N₂ gas at 1000 K and 1 bar", "solid KSi₂N₃ (structure by analogy)"]}, "unpaired_electrons": {"-2": 1, "-3": 0}, "capture_of_a_carrier": {"charge_before": -2, "captures": "electron", "zero_phonon_line_eV": 2.66, "relaxation_energy_eV": 0.8, "mean_phonon_energy_meV": 94, "huang_rhys_factor": 8.5, "classical_barrier_to_nonradiative_capture_eV": 1.07, "emission_peak_if_radiative_eV": 1.85, "emission_width_at_300_K_eV": 0.67}}, "bader_charges": {"method": "Bader's partition of r²SCAN's density in our DFT code, on VASP's structures and spins, in units of e. They are usually much smaller than formal charges.", "by_the_cell's_charge": {"+2": {"guest": 0.77, "atom_that_it_replaces": 3.22, "nearest_neighbours": [{"element": "N", "count": 5, "mean_charge": -1.89, "in_the_perfect_crystal": -2.41}]}, "+1": {"guest": 0.76, "atom_that_it_replaces": 3.22, "nearest_neighbours": [{"element": "N", "count": 4, "mean_charge": -1.92, "in_the_perfect_crystal": -2.41}]}, "−3": {"guest": 0.74, "atom_that_it_replaces": 3.22, "nearest_neighbours": [{"element": "Si", "count": 3, "mean_charge": 3.2, "in_the_perfect_crystal": 3.22}, {"element": "N", "count": 7, "mean_charge": -2.38, "in_the_perfect_crystal": -2.41}]}}}, "second_code": {"method": "Our DFT code repeated the stable states in r²SCAN as single points on VASP's structures and spins, with its own PAW files and its own energies of the elements. It then searched each for a lower electronic state, with the spin free and the atoms held. The structures, the band edges, any change in a larger supercell and any hydrogen-like estimate are taken from the first calculation, so those aren't checked. For a localised carrier only the closed shell at its structure was repeated, since its energy is taken from that.", "levels_above_valence_band": {"(−2/−3)": {"VASP_eV": 3.11, "dft_eV": 3.06, "difference_as_percent_of_the_gap": -0.8}}, "formation_energy_from_the_elements_in_mid_gap": {"VASP_eV": 7.32, "dft_eV": 7.3, "difference_as_percent": -0.2}, "search_by_charge": {"+2": "It found no state more than 0.05 eV lower.", "+1": "It found no state more than 0.05 eV lower.", "−3": "It found no state more than 0.05 eV lower."}}}, "HSE06": {"method": {"name": "HSE06 supercell at one k-point, with the atoms relaxed from where r²SCAN left them after a search in PBEsol, and from its own state with a further hole, and corrected for its size, with r²SCAN's changes of energy in a larger supercell of 168 atoms", "program": "Our DFT code, after the semilocal runs in VASP 6.6.1, with our own scripts for the search, the relaxations and the size correction", "known_error": "As it's run here, against 18 measured levels of s and p elements on a site (13 in Si or Ge), this method was 0.08 eV off on average, or 9% of the gap (36% at worst), and mostly too high, where guessing mid-gap is 32% off. That passed our mark. The tests of the method as it's run here weren't blind: the calculation, and our rules for which values count, were refined after results on those cases had been seen, though nothing was fitted to them. It usually binds a localised hole less deeply than the study in r²SCAN does."}, "values": {"host_band_gap_eV": 5.77, "stable_charges": [1, 0, -1, -2, -3], "further_charges_may_be_stable": true, "transition_levels": [{"charges": "+1/0", "above_valence_band_eV": 0.67, "below_conduction_band_eV": 5.1}, {"charges": "0/-1", "above_valence_band_eV": 1.22, "below_conduction_band_eV": 4.55}, {"charges": "-1/-2", "above_valence_band_eV": 1.67, "below_conduction_band_eV": 4.09}, {"charges": "-2/-3", "above_valence_band_eV": 2.68, "below_conduction_band_eV": 3.08}], "capture_of_a_carrier": {"charge_before": -2, "captures": "electron", "zero_phonon_line_eV": 3.08, "relaxation_energy_eV": 0.89, "mean_phonon_energy_meV": 94, "huang_rhys_factor": 9.6, "classical_barrier_to_nonradiative_capture_eV": 1.34, "emission_peak_if_radiative_eV": 2.19, "emission_width_at_300_K_eV": 0.7}}}, "DD-RSH-CAM": {"method": {"name": "DD-RSH-CAM supercell at one k-point, with the atoms relaxed from where r²SCAN left them after a search in PBEsol, and from its own state with a further hole, and corrected for its size, with r²SCAN's changes of energy in a larger supercell of 168 atoms", "program": "Our DFT code, after the semilocal runs in VASP 6.6.1, with our own scripts for the search, the relaxations and the size correction", "known_error": "As it's run here, against 16 measured levels of s and p elements on a site (13 in Si or Ge), this method was 0.10 eV off on average, or 10% of the gap (42% at worst), and mostly too high, where guessing mid-gap is 31% off. That passed our mark. It gave no value for 2 more. The tests of the method as it's run here weren't blind: the calculation, and our rules for which values count, were refined after results on those cases had been seen, though nothing was fitted to them. Localised holes have come out over 1 eV too deep, which for Li in MgO is over 150% of the measured depth."}, "values": {"host_band_gap_eV": 6.87, "stable_charges": [1, 0, -1, -2, -3], "further_charges_may_be_stable": true, "transition_levels": [{"charges": "+1/0", "above_valence_band_eV": 1.43, "below_conduction_band_eV": 5.44}, {"charges": "0/-1", "above_valence_band_eV": 1.97, "below_conduction_band_eV": 4.9}, {"charges": "-1/-2", "above_valence_band_eV": 2.47, "below_conduction_band_eV": 4.4}, {"charges": "-2/-3", "above_valence_band_eV": 3.47, "below_conduction_band_eV": 3.4}], "capture_of_a_carrier": {"charge_before": -2, "captures": "electron", "zero_phonon_line_eV": 3.4, "relaxation_energy_eV": 0.98, "mean_phonon_energy_meV": 94, "huang_rhys_factor": 10.4, "classical_barrier_to_nonradiative_capture_eV": 1.49, "emission_peak_if_radiative_eV": 2.42, "emission_width_at_300_K_eV": 0.74}}}}, "agreement": "The functionals HSE06 and DD-RSH-CAM agree that this defect can turn positive (a donor level) or negative (an acceptor level), and that it is stable at a charge of +1, 0, −1, −2 and −3. A level counts here however deep it is, and needn't dope the crystal. Further charges may be stable in each. The defect has no settled list of charges in r²SCAN. Of the levels that can be compared, (+1/0) differs most: HSE06 and DD-RSH-CAM put it 12% and 21% of the way up their gaps, and differ by 9% of the gap. Levels that aren't settled in r²SCAN are left out of this comparison, and may differ more. These results aren't independent: the hybrids start from r²SCAN's structures and spins, from each other's, or from their own with a further hole, and try no other charge, and r²SCAN takes HSE06's band edges. At a charge of +1 their spins differ, with a net moment of 0 μB in r²SCAN, 4 μB in HSE06 and 4 μB in DD-RSH-CAM.", "formation_energy_from_the_elements_in_mid_gap": {"about": "The guest comes from its element at 0 K, and any atom that it replaces returns to its own, so no compound limits their chemical potentials. The Fermi level is in the middle of HSE06's gap, and each method has its own lowest charge there. The elements have r²SCAN's structures and magnetic orders in each method, but for weak moments and moves worth under 0.05 eV, and any change that r²SCAN found in a larger supercell is added in each, unless the notes on HSE06 say otherwise. Unless it's noted otherwise, the r²SCAN and rev-vdW-DF2 values are VASP's, shifted by our DFT code's difference from it on single points in r²SCAN. The HSE06 value comes from the same code and supercells as its levels, with no dispersion forces. The rev-vdW-DF2 value comes from single points in VASP on r²SCAN's structures and spins, at each charge within 0.5 eV of the lowest in r²SCAN. HSE06's and rev-vdW-DF2's formation energies haven't been checked against measurements. The charge in mid-gap is −2 in r²SCAN, −3 in HSE06.", "r²SCAN": {"program": "VASP, shifted towards our DFT code", "charge": -2, "energy_eV": 7.3}, "HSE06": {"program": "our DFT code", "charge": -3, "energy_eV": 7.69, "by_charge_with_fermi_level_at_valence_band_top_eV": {"+1": 10.11, "0": 10.77, "−1": 11.99, "−2": 13.66, "−3": 16.34}}, "rev-vdW-DF2": {"no_value": "In r²SCAN the state in mid-gap has a localised carrier that this functional isn't expected to hold, so it wasn't run."}, "agreement": {"on_the_sign": "they agree", "spread_eV": 0.39, "spread_as_percent_of_the_mean_size": 5}}, "explaining_quantities": {"about": "These are for the first supercell, and the charges that came out stable, except those whose energy is only an estimate. Each functional relaxes from the last one's structure, and stops once it's predicted to gain under 8 meV more (16 in r²SCAN, after its first step), so distances may be a few hundredths of an Å off its own minimum, or still the last one's. One k-point can split bonds that should be equal, by as much as 6% for a soft centre in a narrow gap, and so a splitting of that size doesn't show a real distortion. A guest's move off its site may be false too. Orbitals are Kohn–Sham ones at the supercell's one k-point, which misses the band edges, and count from that functional's own valence-band top with no correction for the cell's charge, so they aren't transition levels. The nearest atoms needn't all be bonded.", "host_band_edges_on_r²SCAN's_structure_with_the_mean_potentials_aligned": {"r²SCAN": {"valence_band_top_eV": 0.0, "conduction_band_bottom_eV": 4.98}, "HSE06": {"valence_band_top_eV": -0.69, "conduction_band_bottom_eV": 5.08}}, "host_static_permittivity_in_r²SCAN_principal_values": [7.8, 7.8, 7.8], "r²SCAN": {"moments_and_shares": "within VASP's atomic spheres", "nearest_atoms_of_the_replaced_atom_Å": {"N": [1.73, 1.73, 1.74, 1.74]}, "by_charge": {"+2": {"is_settled": false, "nearest_atoms_Å": {"N": [2.25, 2.43, 2.46, 2.54, 2.74], "Si": [2.78]}, "guest_off_its_site_Å": 1.44, "largest_move_of_a_host_atom_Å": 1.75, "the_cell's_moment_μB": 1, "moment_on_the_guest_μB": 0.0, "highest_filled_orbital": {"eV": 0.08, "percent_on_the_guest": 5}, "lowest_empty_orbital": {"eV": 0.71, "percent_on_the_guest": 1}}, "+1": {"is_settled": false, "nearest_atoms_Å": {"N": [2.26, 2.43, 2.46, 2.5, 2.81], "Si": [2.81]}, "guest_off_its_site_Å": 1.37, "largest_move_of_a_host_atom_Å": 1.76, "the_cell's_moment_μB": 0, "highest_filled_orbital": {"eV": 0.3, "percent_on_the_guest": 3}, "lowest_empty_orbital": {"eV": 1.58, "percent_on_the_guest": 7}}, "-2": {"is_settled": false, "nearest_atoms_Å": {"N": [2.44, 2.52, 2.63, 2.64, 2.74, 2.85, 2.88], "Si": [2.92, 2.93, 2.97, 2.97, 2.99]}, "guest_off_its_site_Å": 2.33, "largest_move_of_a_host_atom_Å": 0.3, "percent_of_the_trapped_carrier_on_the_guest": 0}, "-3": {"is_settled": false, "nearest_atoms_Å": {"N": [2.43, 2.52, 2.61, 2.62, 2.75, 2.88, 2.92], "Si": [2.92, 2.94, 2.96, 2.98, 2.99]}, "guest_off_its_site_Å": 2.33, "largest_move_of_a_host_atom_Å": 0.3, "the_cell's_moment_μB": 0, "highest_filled_orbital": {"eV": 1.1, "percent_on_the_guest": 0}, "lowest_empty_orbital": {"eV": 5.39, "percent_on_the_guest": 2}}}}, "HSE06": {"moments_and_shares": "Hirshfeld's and Voronoi's, in our DFT code", "nearest_atoms_of_the_replaced_atom_Å": {"N": [1.73, 1.73, 1.74, 1.74]}, "by_charge": {"+1": {"nearest_atoms_Å": {"N": [2.51, 2.56, 2.62, 2.62, 2.68, 2.83, 2.83, 2.98, 3.0], "Si": [2.87, 2.94, 3.02]}, "guest_off_its_site_Å": 2.4, "largest_move_of_a_host_atom_Å": 0.38, "the_cell's_moment_μB": 4, "moment_on_the_guest_μB": 0.05, "highest_filled_orbital": {"eV": -0.2, "percent_on_the_guest": 0}, "lowest_empty_orbital": {"eV": 1.57, "percent_on_the_guest": 1}}, "0": {"nearest_atoms_Å": {"N": [2.5, 2.54, 2.58, 2.62, 2.7, 2.82, 2.89, 2.98], "Si": [2.9, 2.94, 2.98, 2.99]}, "guest_off_its_site_Å": 2.37, "largest_move_of_a_host_atom_Å": 0.38, "the_cell's_moment_μB": 3, "moment_on_the_guest_μB": 0.04, "highest_filled_orbital": {"eV": 0.24, "percent_on_the_guest": 1}, "lowest_empty_orbital": {"eV": 1.76, "percent_on_the_guest": 3}}, "-1": {"nearest_atoms_Å": {"N": [2.45, 2.54, 2.63, 2.66, 2.7, 2.82, 2.9, 2.94], "Si": [2.9, 2.91, 2.96, 2.98]}, "guest_off_its_site_Å": 2.39, "largest_move_of_a_host_atom_Å": 0.31, "the_cell's_moment_μB": 2, "moment_on_the_guest_μB": 0.01, "highest_filled_orbital": {"eV": 0.35, "percent_on_the_guest": 3}, "lowest_empty_orbital": {"eV": 1.9, "percent_on_the_guest": 0}}, "-2": {"nearest_atoms_Å": {"N": [2.43, 2.54, 2.63, 2.64, 2.75, 2.85, 2.87], "Si": [2.92, 2.95, 2.96, 2.97, 2.99]}, "guest_off_its_site_Å": 2.31, "largest_move_of_a_host_atom_Å": 0.32, "the_cell's_moment_μB": 1, "moment_on_the_guest_μB": 0.0, "highest_filled_orbital": {"eV": 0.47, "percent_on_the_guest": 0}, "lowest_empty_orbital": {"eV": 2.44, "percent_on_the_guest": 0}}, "-3": {"nearest_atoms_Å": {"N": [2.4, 2.54, 2.61, 2.62, 2.75, 2.86, 2.9], "Si": [2.92, 2.95, 2.96, 2.99, 2.99]}, "guest_off_its_site_Å": 2.32, "largest_move_of_a_host_atom_Å": 0.3, "the_cell's_moment_μB": 0, "highest_filled_orbital": {"eV": 0.99, "percent_on_the_guest": 0}, "lowest_empty_orbital": {"eV": 6.2, "percent_on_the_guest": 1}}}}, "DD-RSH-CAM": {"moments_and_shares": "Hirshfeld's and Voronoi's, in our DFT code", "nearest_atoms_of_the_replaced_atom_Å": {"N": [1.73, 1.74, 1.74, 1.74]}, "by_charge": {"+1": {"nearest_atoms_Å": {"N": [2.48, 2.54, 2.61, 2.62, 2.68, 2.84, 2.85, 2.99, 3.0], "Si": [2.89, 2.94, 3.02]}, "guest_off_its_site_Å": 2.38, "largest_move_of_a_host_atom_Å": 0.37, "the_cell's_moment_μB": 4, "moment_on_the_guest_μB": 0.05, "highest_filled_orbital": {"eV": -0.22, "percent_on_the_guest": 0}, "lowest_empty_orbital": {"eV": 2.98, "percent_on_the_guest": 2}}, "0": {"nearest_atoms_Å": {"N": [2.48, 2.53, 2.57, 2.62, 2.72, 2.83, 2.9, 2.99], "Si": [2.91, 2.94, 2.98, 2.98]}, "guest_off_its_site_Å": 2.35, "largest_move_of_a_host_atom_Å": 0.39, "the_cell's_moment_μB": 3, "moment_on_the_guest_μB": 0.04, "highest_filled_orbital": {"eV": 0.25, "percent_on_the_guest": 1}, "lowest_empty_orbital": {"eV": 3.23, "percent_on_the_guest": 4}}, "-1": {"nearest_atoms_Å": {"N": [2.43, 2.53, 2.63, 2.66, 2.71, 2.84, 2.92, 2.95], "Si": [2.91, 2.91, 2.96, 2.98]}, "guest_off_its_site_Å": 2.38, "largest_move_of_a_host_atom_Å": 0.32, "the_cell's_moment_μB": 2, "moment_on_the_guest_μB": 0.0, "highest_filled_orbital": {"eV": 0.38, "percent_on_the_guest": 3}, "lowest_empty_orbital": {"eV": 3.47, "percent_on_the_guest": 0}}, "-2": {"nearest_atoms_Å": {"N": [2.42, 2.52, 2.63, 2.64, 2.76, 2.87, 2.9], "Si": [2.93, 2.94, 2.97, 2.98, 2.99]}, "guest_off_its_site_Å": 2.31, "largest_move_of_a_host_atom_Å": 0.31, "the_cell's_moment_μB": 1, "moment_on_the_guest_μB": 0.0, "highest_filled_orbital": {"eV": 0.46, "percent_on_the_guest": 0}, "lowest_empty_orbital": {"eV": 3.98, "percent_on_the_guest": 0}}, "-3": {"nearest_atoms_Å": {"N": [2.4, 2.53, 2.62, 2.62, 2.75, 2.87, 2.91], "Si": [2.93, 2.94, 2.96, 2.98, 2.99]}, "guest_off_its_site_Å": 2.31, "largest_move_of_a_host_atom_Å": 0.3, "the_cell's_moment_μB": 0, "highest_filled_orbital": {"eV": 1.01, "percent_on_the_guest": 0}, "lowest_empty_orbital": {"eV": 7.31, "percent_on_the_guest": 1}}}}}, "structure": {"host": {"relaxed_in": "r²SCAN", "relaxed_by": "our DFT code", "cell": {"a": 7.606, "c": 2.906}, "sites": [["Si", "6h", 0.1754, 0.406, 0.25], ["N", "2c", "1/3", "2/3", 0.25], ["N", "6h", 0.3303, 0.2991, 0.25]], "starting_structure": "a measured one from the Crystallography Open Database"}, "defect_in_r²SCAN": {"supercell_vectors_Å": [[3.803, -6.587, 5.812], [-7.606, 0.0, 5.812], [-3.803, -6.587, -5.812]], "the_16_nearest_atoms_from_the_guest_by_charge_Å": {"+2, not settled": [["N", 2.07, -0.63, 0.64], ["N", -0.24, -1.97, -1.4], ["N", -2.35, 0.71, 0.14], ["N", -0.41, -1.81, 1.73], ["N", 0.71, 0.37, -2.62], ["Si", -1.62, 2.25, 0.16], ["N", -0.79, 2.43, -1.32], ["N", 2.37, -1.78, 0.17], ["Si", 2.75, 1.11, 0.14], ["N", -0.79, 2.44, 1.63], ["N", 0.77, 0.4, 2.94], ["Si", 0.5, -1.4, -2.73], ["Si", -0.68, 1.41, -2.73], ["Si", -2.96, -0.07, -1.33], ["Si", -2.94, -0.06, 1.61], ["Si", 0.54, -1.3, 3.05]], "+1, not settled": [["N", 2.11, -0.54, 0.59], ["N", -0.25, -1.9, -1.49], ["N", -2.33, 0.79, 0.09], ["N", -0.27, -1.86, 1.65], ["N", 0.73, 0.45, -2.68], ["Si", -1.58, 2.33, 0.11], ["N", 2.4, -1.7, 0.1], ["N", -0.76, 2.51, -1.37], ["Si", 2.76, 1.19, 0.09], ["N", 0.79, 0.46, 2.89], ["N", -0.75, 2.52, 1.58], ["Si", 0.53, -1.32, -2.79], ["Si", -0.65, 1.49, -2.78], ["Si", 0.54, -1.29, 2.93], ["Si", -2.95, 0.01, -1.38], ["Si", -2.91, 0.01, 1.57]], "-2, not settled": [["N", 1.65, 1.79, 0.02], ["N", -2.52, -0.16, 0.02], ["N", -1.11, 1.77, 1.6], ["N", -1.14, 1.81, -1.56], ["N", 1.07, -2.52, 0.02], ["N", 2.42, -0.53, -1.42], ["N", 2.42, -0.53, 1.47], ["Si", 2.51, -1.5, 0.03], ["Si", -2.25, -1.87, 0.02], ["Si", -2.45, 0.84, -1.46], ["Si", 2.3, 1.26, -1.4], ["Si", -2.45, 0.84, 1.5], ["Si", 2.3, 1.26, 1.44], ["N", -1.34, -2.29, -1.42], ["N", -1.35, -2.3, 1.45], ["Si", 0.24, -3.04, -1.42]], "-3, not settled": [["N", 1.7, 1.74, 0.04], ["N", -2.51, -0.16, 0.03], ["N", -1.08, 1.72, 1.64], ["N", -1.12, 1.78, -1.56], ["N", 1.09, -2.53, 0.04], ["N", 2.45, -0.54, -1.41], ["Si", -2.23, -1.87, 0.03], ["N", 2.45, -0.55, 1.49], ["Si", 2.53, -1.5, 0.04], ["Si", -2.44, 0.83, -1.46], ["Si", -2.43, 0.83, 1.52], ["Si", 2.34, 1.25, -1.38], ["N", -1.32, -2.29, -1.4], ["Si", 2.34, 1.24, 1.45], ["N", -1.33, -2.3, 1.47], ["Si", 0.26, -3.04, -1.41]]}}}, "notes": {"on all the methods": ["Charges from +3 to −3 were calculated, in a supercell of 84 atoms whose images lie 9.6 Å apart. There, at one mean-value k-point, away from Γ, VASP relaxed 130 defect structures with PBEsol, and then, with r²SCAN, the best at each charge that the defect held. A relaxation stops, often at its first step in the second functional, once it is predicted to gain under 4 meV more in the first or 8 meV in the second (16 after its first step), and that gain is counted. One that runs out of steps may have up to 50 meV left. The size correction (after Kumagai and Oba) uses a static permittivity of 7.7 to 7.8 by axis. Of the structures in PBEsol, 84 began from random distortions, at charges of +3, +2, +1, 0, −1, −2 and −3, and ten of these came to no usable end. Where PBEsol left other forms near the best there, the lowest few were relaxed in r²SCAN too. That stage found no clearly lower state that is counted. Since the first supercell's size can decide between close structures, one more of them, at a charge of +2, was relaxed in r²SCAN in a larger one too. No clearly lower state came of that.", "Only the nearest neighbours are listed, so longer bonds may be left out.", "Every value leaves out spin–orbit coupling, which in r²SCAN hardly changes the host's gap.", "The host was relaxed with its symmetry kept. On a coarser k-mesh that both codes took, VASP's gap with the supercell's PAW files differs from our DFT code's in HSE06 by −0.003 eV (−0.1%), and in DD-RSH-CAM by +0.005 eV (+0.1%).", "DD-RSH-CAM's share of exact exchange comes from the electronic permittivity in r²SCAN, and wasn't made self-consistent. Fitted to the screening in the random-phase approximation on r²SCAN's bands, its inverse range is 1.46 Å⁻¹.", "The search can still miss a lower structure. In 91 settled defects of a random sample, twelve further random starting structures at each charge that they held lowered the least energy at some Fermi level by over 0.1 eV in 11, in r²SCAN's first supercell. The median of those falls was 0.4 eV (17% of the gap), and the largest 1.9 eV. Counting unstable charges too, 27 of 424 states fell by over 0.1 eV. This record's values include no such further random structures.", "To scale any error here, 0.1 eV is 1.7% of this crystal's gap in HSE06. The tests and other runs of ours that the methods' notes cite mostly used earlier builds of the programs."], "on r²SCAN": ["Aligned by the mean electrostatic potential, HSE06's valence-band top lies 0.69 eV below r²SCAN's, and its conduction-band bottom 0.10 eV above r²SCAN's, whose gap is 4.98 eV with the supercell's settings. Unless it is said below, a deep level stays put while those edges move, so its depth changes by that edge's shift.", "With r²SCAN, VASP also relaxed the states that are stable or nearly so in a larger supercell, of 168 atoms whose images lie 13.2 Å apart, and corrected them likewise. That changed their energies by +0.21 eV at +2, +0.16 eV at +1, +0.02 eV at −2, +0.02 eV at −2 with the hole trapped and −0.01 eV at −3. The results include those changes, while the structures and the relaxation that follows a capture are the first cell's. Any other charge takes the change of the nearest one that was repeated without a trapped carrier. Counting from the valence-band top, the first cell alone gave (+2/+1) at 0.43 eV; (+1/−2) unsettled at 0.65 eV; (−2/−3) at 3.13 eV. Not all of that is settled.", "At the level (−2/−3) the hole is localised on a single N (one with 2 Si neighbours). Its energy is taken from the orbital that it empties, in the distorted cell with that orbital filled, since r²SCAN would spread it out, and moves with the valence-band top from r²SCAN to HSE06.", "At a charge of −3, it has 7 N at 2.43 to 2.92 Å and 3 Si at 2.92 to 2.96 Å, where Si had 4 N at 1.73 Å and 1 Si at 3.05 Å (of which 1 N is now 4.17 Å away), and lies 2.3 Å off the site. At a charge of +1, it has 4 N at 2.26 to 2.50 Å, where Si had 4 N at 1.73 Å (of which 1 N is now 2.94 Å away), and lies 1.4 Å off the site, and one N atom has moved 1.8 Å off its site, and two N have formed a bond of 1.29 Å. At a charge of +2, with one unpaired electron and 71% of the atoms' spin on one N, it has 5 N at 2.25 to 2.74 Å, where Si had 4 N at 1.73 Å (of which 1 N is now 2.96 Å away), and lies 1.4 Å off the site, and one N atom has moved 1.7 Å off its site, and two N have formed a bond of 1.28 Å. At a charge of −2 the defect has the localised hole. 71% of its orbital is on one N, with 10% on another N nearby. The first N's 2 bonds to Si, of 1.61 Å, lengthen by 0.06 Å. The angle between those two bonds opens from 128° to 137°.", "At a charge of −2 the defect can capture an electron from the conduction-band bottom, which frees 2.66 eV. The atoms then move, by 1.1 amu^½ Å in mass-weighted distance, and give 0.80 eV to phonons, so the emission peaks at 1.85 eV. Of that relaxation, 0.20 eV is the correction for the cell's size, mostly for the ions' polarisation beyond it. The motion and its forces are only those within the cell. By the forces that set off that motion, the phonons' mean energy is 94 meV, and so the Huang–Rhys factor is 8.5. That makes the band 0.65 eV wide at half its height in the cold, and 0.67 eV at 300 K. The two states' parabolas cross 1.1 eV up, which is the classical barrier to capture without light. Any error in HSE06's gap passes into these energies. Stiff modes rule the phonons' mean energy, so the Huang–Rhys factor is a lower bound. The electron is taken from its band's edge, though by this method it first traps itself in this crystal, by perhaps 0.28 eV, which would lower the zero-phonon line by as much. In our tests of an earlier version of this method in GaN, emission peaks were 0.15 to 0.9 eV too low, or 4 to 26% of its gap.", "These further numbers aren't settled. States at a charge of 0 and −1 aren't counted, since this method can't put a further, loosely held hole on the same footing as the trapped first one. If they are counted, then by r²SCAN's own states, at +3, +2, +1, 0, −1, −2 and −3, without the trapped one, (0/−1) lies 1.29 eV above the valence-band top, and (−1/−2) lies 1.83 eV above the valence-band top.", "At a charge of +2 the last hole lies on the host, is repelled by the defect, and is bound by less than the valence-band top moves from r²SCAN to HSE06, so that charge isn't counted. By this method a hole also traps itself in the perfect crystal, by 0.16 eV, so no more than the rest of its depth binds it to the defect. Whether a charge more positive than −1 is stable isn't known, since that turns on an energy that this method can't give.", "These numbers aren't settled, and are only for information. The charges that came out stable are +2, +1, −2 and −3. With the Fermi level at the valence-band top, the formation energy came out at 9.75 eV at a charge of +2, 10.13 eV at +1 and 11.69 eV or less at −1. A bound isn't a run's energy, but that of the next charge with a weakly bound carrier added. Counted from the valence-band top, the runs put the level (+2/+1) at 0.39 eV and the level (+1/−2) at 0.60 eV.", "N₂ is taken as no richer than at 1000 K and 1 bar, and all else is at 0 K. With the Fermi level less than 0.75 eV below the conduction-band bottom its energy is below zero, so it would form until it had pushed the Fermi level back.", "The supercell's shape and volume were held, and the strain around this K reaches its images, so the formation energies may be too high or too low.", "The size correction reaches 2.4 eV in the first supercell, so the energy at a charge of −3 is less sure. HSE06 often makes so wide a gap too narrow, by a few tenths of an eV or, in the widest, by over 2 eV, so levels may lie further from one edge or both than is given, and one just inside the true gap may be missed. The edges' error also passes into the formation energies of charged states, and of those with a shallow or localised carrier.", "The chemical potentials rest on energies at 0 K in r²SCAN, by our DFT code, of the elements, the host and any competing phases, each relaxed within its symmetry and searched for lower magnetic states in small cells. Those phases were picked from lists of known and predicted crystals by earlier calculations and learned potentials' estimates, so one may have been missed. Unmeasured cells that seem to be only the host with a little of the guest weren't counted.", "The potentials depend on a compound of which our lists have no measured structure. If it isn't really so stable, the defect would usually cost less.", "At a charge of −3 it has moved so far that it is really an interstitial beside a vacancy.", "This K has no valence electron left to give once the defect's charge is −3, so at +1 the further holes are on the host's atoms."], "on HSE06": ["Our DFT code then relaxed the perfect cell and twelve of the defect's structures in HSE06, on the same lattice. The perfect cell's atoms hardly moved. The valence-band top and the gap of 5.77 eV are HSE06's by our DFT code for the crystal's own cell, whose atoms were relaxed likewise, but on a k-mesh and with its symmetry kept. That hardly changed the gap.", "At each structure's end our DFT code searched for a lower electronic state, with the net spin free. The atoms were held in that search, so it can miss a state that is lower only once they have moved. For the states that count it found none more than 0.03 eV lower.", "At a charge of −1 the defect was also relaxed from this hybrid's state at a charge of −2, with a further hole put on another N nearby, which gave the state that counts, whose gain on relaxing is from there. It takes the larger supercell's change at −2, whatever is said of its own charge. At a charge of 0 the defect was also relaxed from this hybrid's state at a charge of −1, with a further hole put on another N nearby, which gave the state that counts, whose gain on relaxing is from there. It takes the larger supercell's change at −1, whatever is said of its own charge. At a charge of +1 the defect was also relaxed from this hybrid's state at a charge of 0, with a further hole put on another N nearby, which gave the state that counts, whose gain on relaxing is from there. It takes the larger supercell's change at 0, whatever is said of its own charge.", "With r²SCAN, VASP also relaxed the states that are stable or nearly so in a larger supercell, of 168 atoms whose images lie 13.2 Å apart, and corrected them likewise. That changed their energies by +0.21 eV at +2, +0.16 eV at +1, +0.02 eV at −2 and −0.01 eV at −3. HSE06 wasn't run in that cell, and its energies at those charges are given the same changes. Any other charge takes the change of the nearest one that was repeated without a trapped carrier. Where its own hole is spread and not trapped, that state takes the change of the one without it.", "As the Fermi level rises through the gap, the defect's charge goes from +1 to 0, then −1, then −2, then −3. (+1/0) lies 0.67 eV above the valence-band top and 5.10 eV below the conduction-band bottom. (0/−1) lies 1.22 eV above the valence-band top and 4.55 eV below the conduction-band bottom. (−1/−2) lies 1.67 eV above the valence-band top and 4.09 eV below the conduction-band bottom. (−2/−3) lies 2.68 eV above the valence-band top and 3.08 eV below the conduction-band bottom.", "Counting from the valence-band top, the study from r²SCAN's energies, in the same gap, has (+2/+1) at 0.39 eV; (+1/−2) unsettled at 0.60 eV; (−2/−3) at 3.11 eV. That study's energy at a charge of −2 isn't plain r²SCAN's, whose self-interaction tends to spread a carrier. The trapped hole's energy is taken from its orbital, as calculated in the same structure without that carrier. Not all of that study's levels are settled.", "At a charge of −3, it has 7 N at 2.40 to 2.90 Å and 1 Si at 2.92 Å, where Si had 4 N at 1.73 Å (of which 1 N is now 4.15 Å away), and lies 2.3 Å off the site. At a charge of −2, with one unpaired electron and 68% of the atoms' spin on one N, it has 7 N at 2.43 to 2.87 Å and 3 Si at 2.92 to 2.96 Å, where Si had 4 N at 1.73 Å and 1 Si at 3.05 Å (of which 1 N is now 4.25 Å away), and lies 2.3 Å off the site. At a charge of −1, with two unpaired electrons and 69% of the atoms' spin on two N, it has 8 N at 2.45 to 2.94 Å and 4 Si at 2.90 to 2.98 Å, where Si had 4 N at 1.73 Å and 2 Si at 3.05 Å (of which 1 N is now 4.29 Å away), and lies 2.4 Å off the site. At a charge of 0, with three unpaired electrons and 69% of the atoms' spin on three N, it has 9 N at 2.50 to 3.04 Å and 4 Si at 2.90 to 2.99 Å, where Si had 4 N at 1.73 Å and 2 Si at 3.05 Å (of which 1 N is now 4.15 Å away), and lies 2.4 Å off the site. At a charge of +1, with four unpaired electrons and 70% of the atoms' spin on four N, it has 9 N at 2.51 to 3.00 Å and 4 Si at 2.87 to 3.02 Å, where Si had 4 N at 1.73 Å and 2 Si at 3.05 Å (of which 1 N is now 4.15 Å away), and lies 2.4 Å off the site.", "The defect's own relaxation in HSE06 gained 0.04 eV at +3, 0.03 eV at +2, 0.67 eV at +1, 0.95 eV at 0, 0.67 eV at −1, 0.02 eV at −2 and 0.01 eV at −3. With self-interaction taken out, the study in r²SCAN traps a hole 3.11 eV from the valence-band top, at a charge of −2. Methods can differ by half an eV or more on such a carrier, even on one structure.", "At a charge of −2 the defect can capture an electron from the conduction-band bottom, which frees 3.08 eV. The atoms then move, by 1.2 amu^½ Å in mass-weighted distance, and give 0.89 eV to phonons, so the emission peaks at 2.19 eV. Of that relaxation, 0.21 eV is the correction for the cell's size, mostly for the ions' polarisation beyond it. The motion and its forces are only those within the cell. By the forces that set off that motion, the phonons' mean energy is 94 meV, and so the Huang–Rhys factor is 9.6. That makes the band 0.68 eV wide at half its height in the cold, and 0.70 eV at 300 K. The two states' parabolas cross 1.3 eV up, which is the classical barrier to capture without light. Any error in HSE06's gap passes into these energies. Stiff modes rule the phonons' mean energy, so the Huang–Rhys factor is a lower bound. This hybrid's light, as it's calculated here, wasn't checked against measurement.", "HSE06 often makes so wide a gap too narrow, by a few tenths of an eV or, in the widest, by over 2 eV, so levels may lie further from one edge or both than is given, and one just inside the true gap may be missed.", "The search can miss holes that are trapped on separate anions, and the hybrid was given a further start for them only where its notes say so, on one choice of atoms. So a state with several holes may lie lower than any here, by some tenths of an eV or more, which would move or add levels on the valence band's side.", "A further hole began with its spin parallel to the others. ", "At a charge of −3, −2, −1, 0 and +1 it has moved so far that it is really an interstitial beside a vacancy."], "on DD-RSH-CAM": ["Our DFT code then relaxed the perfect cell and eleven of the defect's structures in DD-RSH-CAM, on the same lattice. The perfect cell's atoms moved by up to 0.01 Å, which gained 0.00 eV, and the defect's structures were given the same moves beforehand. The valence-band top and the gap of 6.87 eV are DD-RSH-CAM's by our DFT code for the crystal's own cell, whose atoms were relaxed likewise, but on a k-mesh and with its symmetry kept. That hardly changed the gap. DD-RSH-CAM's share of exact exchange falls from 100% at short range to 25% at long range, which is the inverse of the crystal's electronic permittivity, and is half way between at 0.3 Å.", "At each structure's end our DFT code searched for a lower electronic state, with the net spin free. The atoms were held in that search, so it can miss a state that is lower only once they have moved. For the states that count it found none more than 0.03 eV lower.", "At a charge of 0 the defect was also relaxed from this hybrid's state at a charge of −1, with a further hole put on another N nearby, which gave the state that counts, whose gain on relaxing is from there. It takes the larger supercell's change at −1, whatever is said of its own charge. At a charge of +1 the defect was also relaxed from this hybrid's state at a charge of 0, with a further hole put on another N nearby, which gave the state that counts, whose gain on relaxing is from there. It takes the larger supercell's change at 0, whatever is said of its own charge.", "With r²SCAN, VASP also relaxed the states that are stable or nearly so in a larger supercell, of 168 atoms whose images lie 13.2 Å apart, and corrected them likewise. That changed their energies by +0.21 eV at +2, +0.16 eV at +1, +0.02 eV at −2 and −0.01 eV at −3. DD-RSH-CAM wasn't run in that cell, and its energies at those charges are given the same changes. Any other charge takes the change of the nearest one that was repeated without a trapped carrier. Where its own hole is spread and not trapped, that state takes the change of the one without it.", "As the Fermi level rises through the gap, the defect's charge goes from +1 to 0, then −1, then −2, then −3. (+1/0) lies 1.43 eV above the valence-band top and 5.44 eV below the conduction-band bottom. (0/−1) lies 1.97 eV above the valence-band top and 4.90 eV below the conduction-band bottom. (−1/−2) lies 2.47 eV above the valence-band top and 4.40 eV below the conduction-band bottom. (−2/−3) lies 3.47 eV above the valence-band top and 3.40 eV below the conduction-band bottom.", "Counting from the valence-band top, the study from r²SCAN's energies, in HSE06's gap of 5.8 eV, has (+2/+1) at 0.39 eV; (+1/−2) unsettled at 0.60 eV; (−2/−3) at 3.11 eV. That puts (+2/+1) 5.38 eV and (−2/−3) 2.66 eV below HSE06's conduction-band bottom. That study's energy at a charge of −2 isn't plain r²SCAN's, whose self-interaction tends to spread a carrier. The trapped hole's energy is taken from its orbital, as calculated in the same structure without that carrier. Not all of that study's levels are settled.", "At a charge of −3, it has 7 N at 2.40 to 2.91 Å, where Si had 4 N at 1.73 Å (of which 1 N is now 4.17 Å away), and lies 2.3 Å off the site. At a charge of −2, with one unpaired electron and 72% of the atoms' spin on one N, it has 7 N at 2.42 to 2.90 Å and 2 Si at 2.94 Å, where Si had 4 N at 1.73 Å (of which 1 N is now 4.30 Å away), and lies 2.3 Å off the site. At a charge of −1, with two unpaired electrons and 73% of the atoms' spin on two N, it has 8 N at 2.43 to 2.95 Å and 3 Si at 2.91 to 2.96 Å, where Si had 4 N at 1.73 Å and 1 Si at 3.05 Å (of which 1 N is now 4.23 Å away), and lies 2.4 Å off the site. At a charge of 0, with three unpaired electrons and 72% of the atoms' spin on three N, it has 8 N at 2.48 to 2.99 Å and 4 Si at 2.91 to 2.98 Å, where Si had 4 N at 1.73 Å and 2 Si at 3.05 Å (of which 1 N is now 4.16 Å away), and lies 2.3 Å off the site. At a charge of +1, with four unpaired electrons and 73% of the atoms' spin on four N, it has 9 N at 2.48 to 3.00 Å and 4 Si at 2.89 to 3.03 Å, where Si had 4 N at 1.73 Å and 2 Si at 3.05 Å (of which 1 N is now 4.17 Å away), and lies 2.4 Å off the site.", "The defect's own relaxation in DD-RSH-CAM gained 0.12 eV at +3, 0.08 eV at +2, 0.63 eV at +1, 0.85 eV at 0, 0.35 eV at −1, 0.03 eV at −2 and 0.03 eV at −3. With self-interaction taken out, the study in r²SCAN traps a hole 3.11 eV from the valence-band top, at a charge of −2. Methods can differ by half an eV or more on such a carrier, even on one structure.", "At a charge of −2 the defect can capture an electron from the conduction-band bottom, which frees 3.40 eV. The atoms then move, by 1.2 amu^½ Å in mass-weighted distance, and give 0.98 eV to phonons, so the emission peaks at 2.42 eV. Of that relaxation, 0.21 eV is the correction for the cell's size, mostly for the ions' polarisation beyond it. The motion and its forces are only those within the cell. By the forces that set off that motion, the phonons' mean energy is 94 meV, and so the Huang–Rhys factor is 10. That makes the band 0.72 eV wide at half its height in the cold, and 0.74 eV at 300 K. The two states' parabolas cross 1.5 eV up, which is the classical barrier to capture without light. Any error in DD-RSH-CAM's gap passes into these energies. Stiff modes rule the phonons' mean energy, so the Huang–Rhys factor is a lower bound. This hybrid's light, as it's calculated here, wasn't checked against measurement.", "The search can miss holes that are trapped on separate anions, and the hybrid was given a further start for them only where its notes say so, on one choice of atoms. So a state with several holes may lie lower than any here, by some tenths of an eV or more, which would move or add levels on the valence band's side.", "A further hole began with its spin parallel to the others. ", "At a charge of −3, −2, −1, 0 and +1 it has moved so far that it is really an interstitial beside a vacancy."]}, "run_times": ["HSE06 single point, with a search for lower states, in our DFT code (84 atoms): 217 s on 8 vCPUs (AMD EPYC).", "HSE06 relaxation, with a search for lower states, in our DFT code, 4 runs (84 atoms): 79 to 1,554 s each on 8 vCPUs (AMD EPYC, Intel Xeon).", "HSE06 band edges of the host in our DFT code (14 atoms): 9 s on 16 vCPUs (AMD EPYC).", "HSE06 relaxation of the host's own cell in our DFT code (14 atoms): 15 s on 8 vCPUs (AMD EPYC).", "HSE06 band edges of the host in our DFT code (14 atoms): 36 s on 8 vCPUs (Intel Xeon).", "HSE06 relaxation, with a search for lower states, in our DFT code, 9 runs (84 atoms): 12 to 36 s each on one H200.", "DD-RSH-CAM single point, with a search for lower states, in our DFT code (84 atoms): 264 s on 8 vCPUs (AMD EPYC).", "DD-RSH-CAM relaxation, with a search for lower states, in our DFT code, 3 runs (84 atoms): 142 to 3,068 s each on 8 vCPUs (AMD EPYC, Intel Xeon).", "DD-RSH-CAM band edges of the host in our DFT code (14 atoms): 12 s on 16 vCPUs (AMD EPYC).", "DD-RSH-CAM relaxation of the host's own cell in our DFT code (14 atoms): 55 s on 8 vCPUs (Intel Xeon).", "DD-RSH-CAM band edges of the host in our DFT code (14 atoms): 49 s on 8 vCPUs (Intel Xeon).", "DD-RSH-CAM relaxation, with a search for lower states, in our DFT code, 9 runs (84 atoms): 30 to 64 s each on one H200.", "HSE06 single point, with a search for lower states, in our DFT code (84 atoms): 9 s on one H200.", "DD-RSH-CAM single point, with a search for lower states, in our DFT code (84 atoms): 16 s on one H200.", "HSE06 single point of a reference in our DFT code, 2 runs (1 to 2 atoms): 13 to 30 s each on 8 vCPUs (AMD EPYC).", "r²SCAN single point, with a search for lower states, in our DFT code, 5 runs (84 atoms): 31 to 80 s each on 8 vCPUs (AMD EPYC).", "r²SCAN single point of a reference in our DFT code, 2 runs (1 to 2 atoms): 3 to 5 s each on 8 vCPUs (AMD EPYC).", "G₀W₀ of the host in our DFT code (14 atoms): 8 s on 16 vCPUs (AMD EPYC).", "G₀W₀ of a doped supercell in our DFT code (84 atoms): 65 s on 16 vCPUs (AMD EPYC)."]}